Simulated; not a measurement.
{"formula": "SrTi4(PO4)6", "space_group": "R-3", "property": "band gap", "method": {"name": "HSE06, without phonons or spin–orbit coupling, but for the values that name the coupling", "program": "dft", "known_error": "In our tests on 35 oxides of early transition metals to which it gave over 4 eV, HSE06's gap was always wider than the measured one, mostly an edge of absorption, by 1.0 eV on average."}, "notes": ["HSE06's band edges were sought on its k-mesh, at points where the ground state's bands lie at or near their edges, and where its own levels pointed to a narrower gap. So a place that symmetry doesn't fix is usually taken from those bands, and is only rough.", "Coordinates of k are in the reciprocal axes of the conventional cell."], "structure": {"cell": {"a": 8.326, "c": 22.677}, "sites": [["Sr", "3a", 0, 0, 0], ["Ti", "6c", 0, 0, 0.1492], ["Ti", "6c", 0, 0, 0.3547], ["P", "18f", 0.0029, 0.2856, 0.7482], ["O", "18f", 0.0138, 0.1886, 0.0908], ["O", "18f", 0.0144, 0.8188, 0.1942], ["O", "18f", 0.0711, 0.2177, 0.4003], ["O", "18f", 0.0764, 0.2186, 0.6976]], "relaxed_in": "r²SCAN", "starting_structure": "a calculated one from the Materials Project"}, "values": {"band_gap_eV": 4.68, "gap_type": "indirect, but nearly direct", "valence_top_at": "zone-boundary point k = (0, 0.5, 1)", "conduction_bottom_at": "near k = (0, 0.13, 1.07)", "least_direct_gap_eV": 4.69, "least_direct_gap_at": "near k = (0.05, 0.41, 1.03)", "band_gap_with_spin_orbit_eV": 4.68}, "ground_state": {"method": "r²SCAN", "program": "dft", "energy_above_hull_meV_per_atom": 0, "band_gap_eV": 3.37, "magnetic_order": "none"}, "notes_on_the_results": {"notes": ["Spin–orbit coupling doesn't change the gap in r²SCAN on this structure, and so is taken not to change HSE06's."]}, "run_times": {"this_property": ["HSE06 single point with band energies (35 atoms, 16 k-points, bands at 2 k-points): 90 s on 16 vCPUs (Intel Xeon).", "r²SCAN+SOC single point with band energies (35 atoms, 25 k-points, with a search for the band edges): 12 min on 16 vCPUs (AMD EPYC).", "Together these used 3.7 vCPU-hours.", "Of these, the runs added for a study of the band edges with spin–orbit coupling used 3.3 vCPU-hours."]}}